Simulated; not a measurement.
{"formula": "Ti2MoFe5B2", "space_group": "P4/mbm", "property": "optical response and colour of a metal", "method": {"name": "r²SCAN", "program": "dft", "known_error": "In our tests on 21 metals, its reflectance near 633 nm missed the measured one by 4 percentage points in the median, but by 19 to 28 in copper, TiN and AuAl₂, and in an earlier test by 38 in VN."}, "notes": ["The spectrum is that of independent particles, without local fields or spin–orbit coupling. The free electrons' damping isn't calculated, but taken as 0.1 eV. The transitions between bands are smeared by 0.1 eV, and their lifetimes, which would smooth peaks and dips, are left out.", "A reflectance is a flat surface's at normal incidence, and the colour is that of its mirror reflection in daylight. They and ε are means over polarisations. The film is free-standing and has that mean ε, and the sunlight is AM1.5G. The sphere is far smaller than the wavelength, and a value for a range is a mean over photon energy. The dip is the lowest clear local minimum from 390 to 750 nm, and its place is only rough.", "The remaining notes are on the crystal's structure and ground state.", "r²SCAN puts the magnetic metals Cr, Fe and Co too low in energy beside many of their compounds, so one that has been made can seem unstable, most of all where that element is among its competing phases."], "caution": "Some of these results are doubtful; see the notes after them.", "values": {"unscreened_plasma_energy_of_free_electrons_eV": null, "polarisation_of_plasmon_and_onset": "none, as they are those of the mean ε", "lowest_plasmon_eV": null, "interband_onset_eV": null, "reflectance_percent": {"450 nm": 62, "550 nm": 63, "633 nm": 62, "650 nm": 61}, "permittivity_at_633_nm": {"ε1": 19, "ε2": 44}, "dip_in_reflectance": {"wavelength_nm": 390, "reflectance_percent": 58}, "interband_ε2": {"0.5 eV": 4.3, "0.75 eV": 11, "1 eV": 26, "1.25 eV": 45, "1.5 eV": 42, "2 eV": 44, "3 eV": 26, "5 eV": 11}, "colour_CIELAB": {"L*": 83, "a*": -1, "b*": 1, "C*": 1}, "sunlight_absorbed_by_an_opaque_piece_percent": 39, "daylight_through_a_10_nm_film_percent": 9, "width_of_hyperbolic_range_eV": 0.0, "absorption_of_a_small_sphere_in_water_um2_per_um3": {"400 to 700 nm": 7.1, "700 to 1350 nm": 1.7}, "mean_interband_ε2_from_800_to_2500_nm": 27}, "structure": {"cell": {"a": 8.631, "c": 2.869}, "sites": [["Ti", "4g", 0.174, 0.674, 0], ["Mo", "2a", 0, 0, 0], ["Fe", "2c", 0, 0.5, 0.5], ["Fe", "8j", 0.0706, 0.2179, 0.5], ["B", "4g", 0.3797, 0.8797, 0]], "relaxed_in": "r²SCAN", "starting_structure": "a calculated one from the Alexandria database"}, "ground_state": {"method": "r²SCAN", "program": "dft", "energy_above_hull_meV_per_atom": 192, "magnetic_order": "none"}, "notes_on_the_results": {"notes": ["In this method it is a semimetal, whose few free carriers depend on how the Fermi level is smeared. Their plasma energy comes out about 1.1 eV (1.1 across c and 1.0 along c), which is too rough to count as a value, and the plasmon gets none either.", "Up to 8 eV, the mean ε₂ of the transitions between bands has a local peak of 46 at 1.4 eV. It is already over 1 at 0.3 eV, the lowest energy that is looked at, so no onset is given.", "At 633 nm, depending on the polarisation, it reflects 63% across c and 58% along c, a contrast of 5 points.", "The absorption of a small sphere of it in water has no strong, clear peak between 0.5 and 5 eV, but rises to 42 μm² per μm³ by 5 eV. The sphere's plasmon needs ε₁ near −3.5 and a small ε₂.", "From 3.12 eV to 3.54 eV, ε₁ is negative for one polarisation and positive for another, and that is the widest of several such stretches. But to count as hyperbolic it has to be larger in size than ε₂ in both, and no such range is 0.05 eV wide. Within that stretch it comes nearest at 3.37 eV, where ε is −3.8 + 25i across c and 4.4 + 28i along c."]}, "run_times": {"this_property": ["r²SCAN single point with independent-particle optics (20 atoms, 288 k-points, 144-point k-mesh for the optics, 276 bands, k·p interpolation between the k-points): 4.3 min on 4 vCPUs (Intel Xeon)."]}}